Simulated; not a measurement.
{"series": "CoCl2* + SiCl3* → CoCl* + SiCl4*, on the clean faces of conductors", "what_changes": "the face", "about": "These values are gathered from the members' own records, and the series may have further members that aren't given here. A pair of members is compared in the methods that have both. The methods disagree on it if two put it in opposite orders, each by more than any stated margin, and it's otherwise too close to tell if one is within that margin. Signs are counted likewise. A percentage is null where the mean size is within the margin. Agreement between methods doesn't show that they're right.", "quantities": [{"quantity": "the reaction's energy, in eV", "methods_and_checks": ["Plane-wave PAW DFT. rev-vdW-DF2 made the structures and vibrations, from starts that learned potentials proposed, and r²SCAN+rVV10, optB88-vdW and RPBE are single points on those structures. optB88-vdW is close kin to rev-vdW-DF2, so their agreement shows little, and RPBE has no dispersion, so it binds large fragments too weakly. A star marks what is adsorbed. Each fragment is alone in its cell on a clean face, where a film that grows is crowded and rough. Energies are electronic, with no zero-point energy unless they say so. Against 9 binding energies of H, O and small molecules on Ru, Rh and Ir, derived from measurements, the mean absolute error was 0.33 eV (29% of the mean size) in rev-vdW-DF2, 0.49 (43%) in r²SCAN+rVV10, 0.33 (29%) in optB88-vdW and 0.29 (25%) in RPBE. In rev-vdW-DF2, all of them were too strong. RPBE's error is mostly that of NH₃ and two alkanes, which it binds too weakly or not at all. In rev-vdW-DF2, 7 differences between them of over 0.2 eV (0.61 on average) were 25% off, and 100% had the right sign. So rev-vdW-DF2 missed our pass mark (0.2 eV and 25%, with differences under 50% off and 85% right in sign). Trends between faces are barely tested. No measured case had a halogen, a precursor or a large ligand, or was on Mo or a compound. In all 26 whole reactions that were checked against tabulated enthalpies (of metal halides, carbonyls and RuO₄), all four methods put the way from the gaseous precursor to the film too far uphill, by a mean 1.6 to 1.9 eV a molecule (47% to 57% of the mean size). Their spread doesn't show this error, and how it's shared among the steps is unknown."], "members": [{"member": "CoSi(100)", "note": "SiCl4* is taken as it lands from the gas, with no full bond from its Si to the slab. A form with one may be much lower, and may be the one in which it lands on another face. CoCl* has a moment, but r²SCAN+rVV10 would make the whole slab a magnet. So that method ran without spin, and its energy includes rev-vdW-DF2's change with spin, of -0.07 eV.", "rev-vdW-DF2": 1.71, "r²SCAN+rVV10": 1.81, "optB88-vdW": 1.63, "RPBE": 1.27}, {"member": "CoSi₂(110)", "note": "SiCl4* is taken as it lands from the gas, with no full bond from its Si to the slab. A form with one may be much lower, and may be the one in which it lands on another face.", "rev-vdW-DF2": 0.13, "r²SCAN+rVV10": 0.09, "optB88-vdW": 0.2, "RPBE": -0.23}, {"member": "CoSi₂(111)", "note": "SiCl4* is taken as it lands from the gas, with no full bond from its Si to the slab. A form with one may be much lower, and may be the one in which it lands on another face.", "rev-vdW-DF2": 0.81, "r²SCAN+rVV10": 0.96, "optB88-vdW": 0.69, "RPBE": 0.28}]}, {"quantity": "the barrier, as the rise from the reactants to the highest of them, the top and the products, in eV"}]}